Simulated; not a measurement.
{"formula": "Ba3TaAs3O", "space_group": "Pnma", "property": "dielectric response", "method": {"name": "r²SCAN perturbation theory for the field, and r²SCAN+rVV10 finite displacements for the vibrations, at 0 K", "program": "dft", "known_error": "In our tests against measurements, in r²SCAN, electronic permittivities over 5, in transition metals' compounds, were typically 16% too high (12 crystals), and static ones under 20 in those compounds were 13% off (10, mostly measured at room temperature)."}, "notes": ["In our tests on crystals that have gaps under 1.5 eV and no Pb or Bi, the electronic permittivity was up to 40% off.", "The indices and the reflectance, at normal incidence, hold well below the gap and above the vibrations, and the polarisability is by Clausius and Mossotti's relation. A single permittivity is a mean over directions, and the single index and the reflectance follow from the mean electronic permittivity. The principal indices are listed lowest first, and the birefringence is their spread.", "Tensors have x along a and y in the plane of a and b, and a Born tensor is that of the atom at its site's listed position, with a row for each direction of the field. An element's sites are numbered in the structure's order.", "The listed frequencies are harmonic, at Γ and transverse, with each degenerate set given once. Stability away from Γ wasn't calculated.", "The values leave out spin–orbit coupling.", "The remaining notes are on the crystal's structure and ground state.", "The gap in r²SCAN+rVV10 is typically 20 to 30% too narrow, by our tests."], "caution": "Some of these results are doubtful; see the notes after them.", "structure": {"cell": {"a": 6.747, "b": 11.113, "c": 13.498}, "sites": [["Ba", "4c", 0.2228, 0.25, 0.1267], ["Ba", "8d", 0.2433, 0.546, 0.3681], ["Ta", "4c", 0.162, 0.25, 0.545], ["As", "4c", 0.2238, 0.25, 0.3656], ["As", "8d", 0.2355, 0.5558, 0.1169], ["O", "4c", 0.3864, 0.25, 0.9464]], "relaxed_in": "r²SCAN+rVV10", "starting_structure": "a measured one from the Crystallography Open Database"}, "values": {"static_permittivity": 13.3, "electronic_permittivity": 6.73, "ionic_permittivity": 6.61, "refractive_index": 2.59, "principal_refractive_indices": [2.402, 2.648, 2.719], "birefringence": 0.317, "reflectance_below_the_gap": 0.197, "electronic_polarisability_Å3_per_formula_unit": 39.6, "static_permittivity_tensor": [[10.6, 0, 0], [0, 15.8, 0], [0, 0, 13.6]], "electronic_permittivity_tensor": [[5.77, 0, 0], [0, 7.39, 0], [0, 0, 7.01]], "born_charges_e": [{"site": "Ba1", "mean": 2.99, "tensor": [[2.76, 0, -0.43], [0, 3.36, 0], [-0.12, 0, 2.86]]}, {"site": "Ba2", "mean": 2.46, "tensor": [[2.64, -0.39, -0.26], [-0.11, 2.34, -0.44], [-0.12, -0.16, 2.39]]}, {"site": "Ta", "mean": 2.2, "tensor": [[1.29, 0, 0.15], [0, 3.17, 0], [-0.05, 0, 2.15]]}, {"site": "As1", "mean": -2.62, "tensor": [[-1.82, 0, 0.12], [0, -2.01, 0], [0.18, 0, -4.03]]}, {"site": "As2", "mean": -2.66, "tensor": [[-2.01, -0.3, 0.1], [-0.5, -3.75, 0.84], [0.18, 1.07, -2.23]]}, {"site": "O", "mean": -2.16, "tensor": [[-3.49, 0, 0.01], [0, -1.71, 0], [-0.16, 0, -1.29]]}], "infrared_active_frequencies_cm-1": [34, 45, 50, 65, 69, 76, 78, 91, 91, 97, 98, 102, 103, 104, 114, 114, 115, 117, 122, 122, 130, 132, 136, 140, 142, 250, 254, 257, 258, 258, 305, 317, 330, 677, 682], "permittivity_that_each_adds": [0.02, 0.54, 0.02, 0.01, 0.34, 0.51, 0.01, 1.18, 0.04, 0.2, 0.17, 0.23, 0.0, 0.63, 0.26, 0.12, 0.09, 0.01, 0.7, 0.02, 0.33, 0.02, 0.0, 0.07, 0.22, 0.16, 0.02, 0.0, 0.22, 0.05, 0.15, 0.0, 0.19, 0.1, 0.0], "other_optical_frequencies_cm-1": [15, 23, 44, 45, 46, 48, 48, 52, 55, 59, 61, 61, 67, 69, 75, 77, 81, 82, 84, 88, 93, 95, 100, 100, 101, 102, 106, 109, 109, 111, 116, 117, 119, 119, 120, 120, 124, 128, 135, 139, 140, 141, 142, 144, 250, 251, 255, 256, 258, 259, 261, 303, 307, 327, 330, 337, 675, 677], "highest_polar_longitudinal_frequency_cm-1": 696}, "ground_state": {"method": "r²SCAN+rVV10", "program": "dft", "energy_above_hull_meV_per_atom": 0, "magnetic_order": "none"}, "notes_on_the_results": {"notes": ["The least direct gap is only 1.36 eV in r²SCAN+rVV10, whose gaps are usually too narrow, so the electronic permittivity and the figures that grow with it may be too large. In our tests r²SCAN's ε∞ was 7% above measurement in GaAs, but 29% in Cu₂O, whose band edge has d states.", "Of the 6.61 that the ions add to the mean permittivity, 1.18 comes from the vibration at 91 cm⁻¹ (kinetic energy 50% Ba and 43% As), 0.70 from that at 122 cm⁻¹ (51% As and 42% Ba) and 0.63 from that at 104 cm⁻¹ (53% Ba and 41% As). The lowest vibration that adds 0.1 or more is at 45 cm⁻¹ (64% Ba and 34% As), and adds 0.54. The polar vibrations' mean frequency, weighted by what each adds and taken over inverse squares, is 89 cm⁻¹.", "The lowest optical vibration's kinetic energy is 45% Ba, 34% As and 20% Ta, and the highest one's 92% O.", "The lowest frequency is too near zero to tell whether the crystal would distort, since for such a vibration a real one under 20 cm⁻¹ can't be told from an imaginary one.", "The structure's symmetry forbids piezoelectricity."]}, "run_times": {"this_property": ["r²SCAN+rVV10 finite-difference Γ-point phonons with their ground state (32 atoms, 24 k-points): 8.8 min on 16 vCPUs (Intel Xeon).", "r²SCAN DFPT permittivity and Born charges with their ground state (32 atoms, 24 k-points, further k-points of its own for the field's response): 2.3 min on 16 vCPUs (AMD EPYC).", "Together these used 3.0 vCPU-hours."]}}